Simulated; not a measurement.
{"formula": "Mg8B5N10I", "space_group": "Imma", "property": "self-trapping of a carrier as a small polaron", "of": {"carrier": "electron"}, "method": {"name": "r²SCAN supercell at one k-point, searched from several distortions in PBEsol, with the carrier's self-interaction avoided by taking its energy from an orbital of the distorted, neutral cell and its forces from a run with a twentieth of it", "program": "VASP 6.6.1, with our DFT code for the permittivities", "known_error": "In 34 cases in oxides and halides, of which only three were free holes, it agreed with measurement on whether a carrier traps itself."}, "notes": ["A starting distortion around a single atom was calculated for Mg, and for no other element. A lower state may have been missed, since the starting structures covered three of the four sites of Mg.", "Only a few of the crystal's bonds and sites were distorted, so a trap elsewhere isn't ruled out.", "The values leave out spin–orbit coupling.", "The remaining notes are on the crystal's structure and ground state.", "The gap in r²SCAN is typically 20 to 30% too narrow, by our tests."], "values": {"trapping_energy_eV": 0.0}, "structure": {"cell": {"a": 9.347, "b": 13.526, "c": 11.18}, "sites": [["Mg", "8f", 0.2487, 0, 0], ["Mg", "8g", 0.25, 0.0657, 0.25], ["Mg", "8g", 0.25, 0.6452, 0.25], ["Mg", "8i", 0.2039, 0.25, 0.0252], ["B", "4e", 0, 0.25, 0.8463], ["B", "8h", 0, 0.0443, 0.6481], ["B", "8h", 0, 0.1138, 0.0994], ["N", "8i", 0.1425, 0.25, 0.8492], ["N", "16j", 0.1424, 0.0432, 0.65], ["N", "16j", 0.1431, 0.1152, 0.0972], ["I", "4e", 0, 0.25, 0.4031]], "relaxed_in": "r²SCAN", "starting_structure": "a measured one from the Crystallography Open Database"}, "ground_state": {"method": "r²SCAN", "program": "our DFT code", "energy_above_hull_meV_per_atom": 13, "magnetic_order": "none"}, "notes_on_the_results": {"notes": ["The supercell has 96 atoms, and its images lie 9.9 Å apart. In that cell, at one mean-value k-point, away from Γ, VASP relaxed four starting distortions with PBEsol, in which none bound the electron, and then the likeliest of them with r²SCAN. In r²SCAN, at that k-point, the undistorted cell's lowest empty orbital is 65% on N, 24% on Mg and 11% on I, counting only what lies within spheres about the atoms, which would miss much of it if it is s-like.", "No self-trapped electron was found. From the likeliest starting structure it spread too far to count as localised in both functionals, even when the forces that it exerts on the atoms were artificially increased. So the trapping energy is given as 0. A large polaron, wider than the cell, isn't ruled out."]}, "run_times": {"this_property": ["Our DFT code, r²SCAN DFPT Γ-point phonons, permittivity and Born charges with their ground state (48 atoms, 16 k-points, further k-points of its own for the field's response): 1.8 min on 16 vCPUs (AMD EPYC)."]}}